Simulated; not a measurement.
{"formula": "CrMoSe4", "space_group": "P-6m2", "property": "electric field gradients and quadrupole couplings", "method": {"name": "r²SCAN+rVV10", "program": "dft", "known_error": "In our tests on 74 crystals, none a known magnet or with a U, 83 quadrupole couplings lay typically 10% from the measured ones, but small ones can be far off, and in four salts with nearly degenerate d orbitals Fe's Mössbauer splittings were mostly 1.6 to 3 times too large."}, "notes": ["The gradients are for atoms at rest. Vzz is the tensor's principal value of largest size. A coupling is the size of eQVzz/h, for the isotope's tabulated quadrupole moment Q (Stone, IAEA, INDC(NDS)-0833, 2021). A site's number counts its element's sites in the structure's order.", "The gradients are those of the magnetic state, whose order, uneven filling of the orbitals or slight distortion can give a site a gradient or an asymmetry that the structure's symmetry forbids. Where it makes a site's atoms differ, the largest is given. An NQR line leaves out the hyperfine field of that order, which would split it.", "The remaining notes are on the crystal's structure and ground state.", "r²SCAN+rVV10 can give a metal moments that are too large, or that the real one lacks, and can choose the wrong order."], "caution": "Some of these results are doubtful; see the notes after them.", "structure": {"cell": {"a": 3.309, "c": 13.032}, "sites": [["Cr", "1a", 0, 0, 0], ["Mo", "1b", 0, 0, 0.5], ["Se", "2h", "1/3", "2/3", 0.1202], ["Se", "2i", "2/3", "1/3", 0.373]], "relaxed_in": "r²SCAN+rVV10", "starting_structure": "a calculated one, made by putting other elements into a structure from the Materials Project or the Crystallography Open Database and relaxing it with the learned potential PET-OMat"}, "values": {"sites": {"Cr": {"Vzz_1e21_V_per_m2": -4.26, "asymmetry": 0.71, "Vzz_axis": "along c", "isotope": "53Cr", "quadrupole_coupling_size_MHz": 15.4, "highest_NQR_line_MHz": 8.34}, "Mo": {"Vzz_1e21_V_per_m2": -7.01, "asymmetry": 0.07, "isotope": "95Mo", "quadrupole_coupling_size_MHz": 3.73, "highest_NQR_line_MHz": 1.12}, "Se1": {"Vzz_1e21_V_per_m2": -12.2, "asymmetry": 0.11}, "Se2": {"Vzz_1e21_V_per_m2": -10.5, "asymmetry": 0.0}}}, "ground_state": {"method": "r²SCAN+rVV10", "program": "dft", "energy_above_hull_meV_per_atom": 79, "magnetic_order": "antiferromagnetic"}, "notes_on_the_results": {"notes": ["By Löwdin's projections, Cr's d orbitals hold 4.97 electrons, and dxy + dx²−y² − (dxz + dyz)/2 − dz² is −0.05, with z along the axis of Vzz. These counts move charge from anions to cations, so they compare only between sites with like neighbours, and to about 0.03 electron. A positive imbalance makes Vzz more positive, but uneven p orbitals, which aren't counted, often outweigh it.", "At Mo, Se1 and Se2, a coarser mesh of k-points may change the gradient by up to a quarter, or by 0.04 × 10²¹ V/m² where it is small.", "The remaining notes are on the crystal's structure and ground state.", "The crystal's relaxation moved far from the starting structure.", "The crystal's relaxation began in space group Amm2 with 6 atoms in the primitive cell, and ended within 0.03 Å of the higher symmetry of space group P-6m2.", "The ground state's bands, in r²SCAN+rVV10, touch or overlap only slightly, and that functional can close a real gap."]}, "run_times": {"this_property": ["r²SCAN+rVV10 single point with electric field gradients, 2 runs (24 atoms, spin-polarised): 73 s (180 k-points) and 2.0 min (384 k-points) on 16 vCPUs (AMD EPYC).", "r²SCAN+rVV10 single point (24 atoms, 180 k-points, spin-polarised): 94 s on 16 vCPUs (AMD EPYC).", "Together these used 77 vCPU-minutes."]}}